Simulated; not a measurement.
{"formula": "AgInS2", "space_group": "R3m", "property": "spontaneous polarisation and its reversal", "method": {"name": "r²SCAN, by the Berry phase along a path from a relaxed non-polar structure, at 0 K", "program": "The DFT code, with our own scripts for that structure, the path, the branch and the barrier", "known_error": "In our tests on 22 ferroelectric phases, the polarisation at 0 K was typically 28% from the one measured at finite temperature and usually too high, by half or more in all five with barriers under 5 meV per atom. At worst it was 6.6 times the measured one in SrBi₂Ta₂O₉ and 3.5 times in Sn₂P₂S₆, or 1.9 and 2.3 times other published values, which we took up only after seeing those misses. No measurement tests the barrier or the field."}, "notes": ["The polarisation is the change from the reference, a non-polar structure halfway to the reversed crystal, on the one branch that the Berry phase follows over 6 points of a path from there to the crystal, which are interpolated and not relaxed. It is the charge that this route carries, and one that moves other atoms, or turns whole molecules, can give another size or the opposite sign.", "The reference was relaxed with its symmetry held, and is given with its own axes, origin and order of sites.", "The ideal field comes from the path's steepest slope of the energy against the polarisation, with the whole crystal turning over at once. Real crystals switch at far lower fields, by moving the walls between domains, if they don't break down first.", "References were sought only in the crystal's primitive cell. An antipolar order that needs a larger cell wasn't tried, and could lie far lower, even below the crystal.", "The remaining notes are on the crystal's structure and ground state.", "r²SCAN puts Cu's and Ag's filled d levels too high, so such a compound's gap is typically 0.6 to 1.1 eV too narrow, and can close."], "caution": "Some of these results are doubtful; see the notes after them.", "structure": {"cell": {"a": 3.825, "c": 20.758}, "sites": [["Ag", "3a", 0, 0, 0], ["In", "3a", 0, 0, 0.1519], ["S", "3a", 0, 0, 0.4098], ["S", "3a", 0, 0, 0.8832]], "relaxed_in": "r²SCAN", "starting_structure": "a calculated one from the Materials Project"}, "values": {"spontaneous_polarisation_μC_per_cm2": 17.0, "switching_barrier_upper_bound_meV_per_atom": 75.2, "polar_well_depth_upper_bound_meV_per_atom": -16.5, "ideal_switching_field_upper_bound_MV_per_cm": 111, "its_components_along_the_axes_μC_per_cm2": {"c": 17.0}, "quanta_between_branches_μC_per_cm2": {"c": 379}, "shifts_along_the_polarisation_Å": {"Ag": 0.42, "In": 0.11, "S1": -0.17, "S2": 0.17}, "reference_band_gap_eV": 1.42, "reference_energy_above_the_crystal_meV_per_atom": -16.5, "reference_structure": {"space_group": "C2/m", "cell": {"a": 6.675, "b": 3.849, "c": 7.792, "beta": 106.27}, "sites": [["Ag", "2a", 0, 0, 0], ["In", "2d", 0, 0.5, 0.5], ["S", "4i", 0.1058, 0, 0.3138]]}}, "ground_state": {"method": "r²SCAN", "program": "dft", "energy_above_hull_meV_per_atom": 59, "magnetic_order": "none"}, "notes_on_the_results": {"notes": ["The shifts of the crystal's sites run from the reference to the crystal, and are measured from the mean of the S atoms. The largest shift in any direction is 1.18 Å, of Ag.", "Barrier to reversal: at most 75.2 meV per atom, which is the rise out of the reference, since that lies lower. The crystal needs only 58.8 meV per atom, or less, to fall into it, over a hump at 45% of the way. The points between the two are interpolated and not relaxed, and another route could be easier.", "The path has a gap at every point that was calculated.", "The reference lies below the crystal, so the crystal is at best metastable.", "The remaining notes are on the crystal's structure and ground state.", "The crystal lies 59 meV per atom above another structure of this formula, a measured one (COD 1509402) in space group I-42d."]}, "run_times": {"this_property": ["r²SCAN relaxation, 2 runs (4 atoms): 6 s (100 k-points, 5 steps) and 11 s (108 k-points, 13 steps) on 4 vCPUs (AMD EPYC).", "r²SCAN relaxation (4 atoms, 400 k-points, 3 steps): 9 s on 16 vCPUs (Intel Xeon).", "r²SCAN single point with band energies, 3 runs (4 atoms, 100 k-points): from 6 s (bands at 48 k-points) to 14 s (bands at 165 k-points) on 4 vCPUs, summing to 28 s.", "r²SCAN single point with Berry-phase polarisation, 4 runs (4 atoms, 12×12×12 k-mesh): 9 to 21 s each on 16 vCPUs (Intel Xeon), summing to 62 s.", "r²SCAN single point with Berry-phase polarisation, 2 runs (4 atoms, 12×12×12 k-mesh): 11 to 24 s each on 4 vCPUs (AMD EPYC).", "Together these used 24 vCPU-minutes."]}}